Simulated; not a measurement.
{"formula": "Nb(AsF6)F4", "space_group": "P-1", "property": "large polarons", "method": {"name": "r²SCAN+rVV10, by Fröhlich's model and Feynman's solution of it, from the band masses, the Born charges and the vibrations at Γ, with the response to a field in r²SCAN", "program": "dft", "known_error": "In our tests on six simple semiconductors and halides, the electrons' coupling lay within 20% of the value that follows from measurements in five (listed by Devreese, arXiv:cond-mat/0004497) and was half of it in CuCl (whose measured phonon we took from memory), and holes, edges of d or f bands and compounds of Pb, Bi or Po weren't tested."}, "notes": ["Spin–orbit coupling is left out. Where an edge is made of the levels of As, other than s levels, it can change that carrier's mass severalfold, and the other values change with the mass.", "Masses are in electron masses, at the polar phonons' energy from each band edge, and α is the Fröhlich coupling. The model leaves out short-range forces, which can trap a carrier whatever its α.", "Here k is in the reciprocal vectors of the cell that is given.", "The remaining notes are on the crystal's structure and ground state.", "The gap of a halide in r²SCAN+rVV10 is typically 25 to 35% too narrow, by our tests."], "caution": "Some of these results are doubtful; see the notes after them.", "values": {"electron_frohlich_coupling": 16.7, "electron_polaron_binding_meV": null, "electron_polaron_mass_m_e": null, "hole_frohlich_coupling": 27.0, "hole_polaron_binding_meV": null, "hole_polaron_mass_m_e": null, "mean_longitudinal_polar_phonon_meV": 44}, "structure": {"cell": {"a": 5.574, "b": 6.812, "c": 9.284, "alpha": 87.6, "beta": 73.17, "gamma": 78.76}, "sites": [["Nb", "2i", 0.1662, 0.3666, 0.2299], ["As", "2i", 0.4613, 0.2559, 0.6932], ["F", "2i", 0.0032, 0.2207, 0.1438], ["F", "2i", 0.0928, 0.2772, 0.4245], ["F", "2i", 0.1572, 0.5947, 0.1172], ["F", "2i", 0.2152, 0.4603, 0.66], ["F", "2i", 0.254, 0.0969, 0.7242], ["F", "2i", 0.2892, 0.9127, 0.2762], ["F", "2i", 0.3395, 0.5517, 0.3424], ["F", "2i", 0.3591, 0.3395, 0.8769], ["F", "2i", 0.4381, 0.7848, 0.4959], ["F", "2i", 0.494, 0.2409, 0.1458]], "relaxed_in": "r²SCAN+rVV10", "starting_structure": "a guess, made by putting other elements into another crystal's structure, and relaxing or resizing it with learned potentials"}, "ground_state": {"method": "r²SCAN+rVV10", "program": "dft", "energy_above_hull_meV_per_atom": 0, "magnetic_order": "none"}, "notes_on_the_results": {"notes": ["ε∞ is 2.10 and ε₀ is 5.08, and 1/ε∞ − 1/ε₀, as a mean over directions, is 0.271. The longitudinal polar modes that screen most lie between 22 and 98 meV. One mean stands for them only roughly.", "Electrons, at the zone-boundary point k = (0, 0, 0.5): the conductivity mass is 7.8, and α uses ⟨√m⟩² = 12. Summed over the polar modes, α is 16.70, and with a mean phonon of 44 meV the length √(ħ/2mω) is 2.6 Å. The polaron is bound by 1430 meV, and its mass is 71000. With the band's anisotropy, the coupling is taken to add to the polaron's mass as α = 26.49 would in a round band. By direction and band, the masses run from about 3.1 to 86 or more, so one mass stands for them only roughly. The polaron's binding and mass count as no value, since so strongly coupled a carrier may well trap itself and hop, which a large polaron's model doesn't describe.", "Holes, at Γ: the conductivity mass is 26, and α uses ⟨√m⟩² = 30. Summed over the polar modes, α is 27.05, and with a mean phonon of 44 meV the length √(ħ/2mω) is 1.7 Å. The polaron is bound by 3550 meV, and its mass is 440000. With the band's anisotropy, the coupling is taken to add to the polaron's mass as α = 30.72 would in a round band. By direction and band, the masses run from about 16 to 50 or more, so one mass stands for them only roughly. The polaron's binding and mass count as no value, since so strongly coupled a carrier may well trap itself and hop, which a large polaron's model doesn't describe."]}, "run_times": {"this_property": ["r²SCAN+rVV10 finite-difference Γ-point phonons with their ground state (24 atoms, 32 k-points): 4.2 min on 16 vCPUs (AMD EPYC).", "r²SCAN DFPT permittivity and Born charges with their ground state (24 atoms, 32 k-points, further k-points of its own for the field's response): 53 s on 16 vCPUs (Intel Xeon).", "r²SCAN+rVV10 single point with band energies, 6 runs (24 atoms, 32 k-points): from 6 s (bands at 15 k-points) to 42 s (bands at 189 k-points) on 16 vCPUs (Intel Xeon), summing to 1.9 min.", "Together these used 1.9 vCPU-hours."]}}